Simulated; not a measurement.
{"formula": "Na2UTeO7", "space_group": "Ama2", "property": "Seebeck coefficient against doping and temperature", "of": {"carriers": "electrons"}, "method": {"name": "Boltzmann equation at a constant relaxation time, on r²SCAN's bands with spin–orbit coupling", "program": "The DFT code and BoltzTraP2 26.3.1", "known_error": "In our only tests with gaps over 1 eV in r²SCAN, on three oxides and TiCoSb, whose gaps reach 2.2 eV, it fell short of all 14 measured coefficients, typically by a third."}, "notes": ["BoltzTraP2 interpolated the bands from 110 k-points that symmetry leaves distinct, and misses further points near the edges by about 1 meV.", "Each mass is that of one parabolic band with as many electrons and the same conductivity or Seebeck coefficient.", "The values without an axis are for grains of all orientations side by side.", "While one sign of carrier conducts, the coefficient depends on how the relaxation time changes with energy, and not on its length. The second set of values has scattering in proportion to the density of states, which in doped crystals missed measurements by more, nearly always falling short, and sometimes had the wrong sign.", "Doping only moves the Fermi level in the static crystal's bands, which is crude at 10²¹ per cm³. Phonon drag and polarons are left out, and whether the crystal can be so doped or so heated isn't calculated.", "The remaining notes are on the crystal's structure and ground state.", "Where empty 5f levels set the gap, that in r²SCAN can be far narrower than a hybrid functional's, and we haven't tested it against measurement.", "With spin–orbit coupling a gap in r²SCAN is usually too narrow, so it needn't be nearer the real one than the gap without."], "caution": "Some of these results are doubtful; see the notes after them.", "values": {"net_doping_per_cm3": [1e+18, 1e+19, 1e+20, 1e+21], "seebeck_coefficient_microvolt_per_K": {"300 K": [-763, -565, -366, -165], "600 K": [-801, -603, -404, -202], "900 K": [-830, -634, -435, -236]}, "seebeck_coefficient_with_scattering_by_density_of_states_microvolt_per_K": {"300 K": [-727, -529, -331, -134], "600 K": [-787, -588, -390, -190], "900 K": [-826, -631, -433, -235]}, "seebeck_coefficient_by_axis_microvolt_per_K": {"a": {"300 K": [-775, -576, -378, -176], "600 K": [-808, -610, -411, -209], "900 K": [-838, -640, -441, -242]}, "b": {"300 K": [-763, -565, -366, -164], "600 K": [-799, -601, -402, -200], "900 K": [-830, -632, -434, -234]}, "c": {"300 K": [-748, -550, -351, -151], "600 K": [-794, -595, -397, -195], "900 K": [-818, -625, -426, -226]}}, "conductivity_over_relaxation_time_1e18_per_ohm_m_s": {"300 K": [0.0006, 0.0059, 0.059, 0.5], "600 K": [0.00027, 0.0027, 0.027, 0.24], "900 K": [0.00018, 0.0018, 0.018, 0.16]}, "conductivity_over_relaxation_time_by_axis_1e18_per_ohm_m_s": {"a": {"300 K": [0.00064, 0.0064, 0.063, 0.56], "600 K": [0.00031, 0.0031, 0.031, 0.28], "900 K": [0.00021, 0.0021, 0.021, 0.2]}, "b": {"300 K": [0.00065, 0.0065, 0.064, 0.55], "600 K": [0.0003, 0.003, 0.029, 0.26], "900 K": [0.00019, 0.0019, 0.019, 0.18]}, "c": {"300 K": [0.00049, 0.0049, 0.048, 0.39], "600 K": [0.00021, 0.0021, 0.02, 0.18], "900 K": [0.00013, 0.0013, 0.013, 0.12]}}, "fermi_level_above_the_conduction_band_bottom_eV": {"300 K": [-0.19, -0.13, -0.07, -0.01], "600 K": [-0.43, -0.31, -0.19, -0.07], "900 K": [-0.68, -0.5, -0.32, -0.14]}, "conductivity_mass_in_electron_masses": {"300 K": [47, 47, 48, 57], "600 K": [100, 100, 100, 120], "900 K": [160, 160, 160, 170]}, "seebeck_mass_in_electron_masses": {"300 K": [8.1, 8.1, 8.0, 7.0], "600 K": [5.4, 5.4, 5.4, 4.9], "900 K": [4.6, 4.6, 4.6, 4.3]}, "highest_power_factor_over_relaxation_time_1e10_W_per_m_K2_s": {"300 K": 1.4, "600 K": 0.99, "900 K": 0.91}, "doping_at_that_power_factor_per_cm3": {"300 K": 7e+20, "600 K": 1e+21, "900 K": 1e+21}, "seebeck_coefficient_at_that_power_factor_microvolt_per_K": {"300 K": -202, "600 K": -202, "900 K": -236}, "gap_of_these_bands_eV": 2.0}, "structure": {"cell": {"a": 7.534, "b": 10.406, "c": 7.531}, "sites": [["Na", "4a", 0, 0, 0], ["Na", "4b", 0.25, 0.2305, 0.2621], ["U", "4b", 0.25, 0.2373, 0.75], ["Te", "4a", 0, 0, 0.5188], ["O", "4b", 0.25, 0.0532, 0.5262], ["O", "4b", 0.25, 0.1474, 0.964], ["O", "4b", 0.25, 0.3279, 0.5401], ["O", "8c", 0.0175, 0.371, 0.1955], ["O", "8c", 0.0457, 0.3786, 0.8363]], "relaxed_in": "r²SCAN", "starting_structure": "a calculated one from the Materials Project"}, "ground_state": {"method": "r²SCAN", "program": "dft", "energy_above_hull_meV_per_atom": 0, "magnetic_order": "none"}, "notes_on_the_results": {"notes": ["The electrons are so heavy that they may hop rather than move in bands, which the calculation assumes.", "The bands have a gap of 2.00 eV, against a gap of 2.21 eV without spin–orbit coupling. r²SCAN puts empty f bands too low and filled ones too high, so these results would be unreliable if the narrow f bands of U lay near a band edge, which this calculation doesn't tell.", "Within 0.3 eV of their bottom, the conduction bands have minima at a point near k = (0, 0.37, 0) (one valley, in one spin–orbit branch), at Γ (one valley, in one spin–orbit branch, 0.03 eV higher), at the zone-boundary point k = (0.5, 0, 0) (one valley, in one spin–orbit branch, 0.03 eV higher), at the zone-boundary point k = (0, 1, 0) (one valley, in one spin–orbit branch, 0.04 eV higher) and further off at other points. Here k is in the reciprocal axes of the conventional cell. Valleys with a barrier of under 15 meV between them count as one. Where the coupling parts the spins, a valley that is named for a point may lie beside it.", "The electrons are so heavy that their band is probably the f band of U, so these values are unreliable.", "The highest power factor is sought among the dopings of 10¹⁷ to 10²¹ per cm³ that give the coefficient the carriers' own sign, and leave the Fermi level within 0.5 eV of the gap. At 600 and 900 K it is still rising at one of those limits."]}, "run_times": {"this_property": ["r²SCAN+SOC single point with band energies, 2 runs (22 atoms, 36 k-points): 41 s (bands at 32 k-points) and 3.2 min (bands at 118 k-points) on 16 vCPUs (Intel Xeon).", "BoltzTraP2, band interpolation and Boltzmann transport (22 atoms, 34 bands, 110 irreducible k-points): 7 s on 4 vCPUs (AMD EPYC).", "BoltzTraP2, band interpolation and search for valleys (22 atoms, 34 bands, 110 irreducible k-points): 2 s on 4 vCPUs (AMD EPYC).", "Together these used 62 vCPU-minutes."]}}